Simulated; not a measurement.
{"formula": "USi3", "space_group": "Pm-3m", "property": "relaxed structure and ground state", "method": {"name": "LDA", "program": "dft", "in_general": "The crystal is relaxed with density functional theory in a plane-wave PAW code, using LDA, the local density approximation, with spin. DFT starts from a learned potential's guess (PET-MAD or PET-OMat) where that lies near the starting structure, and from the starting structure too where the guess goes far. A few collinear magnetic orders are tried wherever a moment survives, and the relaxation keeps the starting symmetry unless such an order lowers it. All this is at 0 K, for perfectly ordered crystals, without zero-point energy, spin–orbit coupling, a Hubbard U or long-range dispersion forces.", "caveats": ["Spin–orbit coupling, which is left out, splits the 5f bands of uranium, and DFT can miss strong correlation in them, so the real states at the Fermi level may be quite different.", "Its PAW files were made for PBE, and in tests two programs' LDA formation energies typically differed by 0.01 eV per atom, and by 0.02 in oxides."]}, "notes": ["Uranium has no stable isotope, so this crystal is radioactive."], "values": {"volume_Å3_per_atom": 15.6, "density_g_per_cm3": 8.58, "formation_energy_eV_per_atom": -0.395, "band_gap_eV": 0.0, "magnetic_order": "none"}, "structure": {"cell": {"a": 3.966}, "sites": [["U", "1a", 0, 0, 0], ["Si", "3c", 0, 0.5, 0.5]], "relaxed_in": "LDA", "starting_structure": "a measured one from the Crystallography Open Database", "before_relaxation": {"space_group": "Pm-3m", "cell": {"a": 4.036}, "sites": [["U", "1a", 0, 0, 0], ["Si", "3c", 0, 0.5, 0.5]]}}, "measured": ["Measured at an unlisted temperature: a = 4.036 Å (Fiz.-Khim. Splavov Tugoplavkikh Soedin. Toriem Uranom, page 123, 1972; COD 1539619). The relaxed volume is 5.1% smaller."], "notes_on_the_results": {"notes": ["Relaxed USi₃: space group Pm-3m, 4 atoms in the primitive cell, 15.60 Å³ per atom, 8.58 g/cm³", "Neighbours: U has 12 Si at 2.80 Å [cuboctahedron]. Si has 4 U at 2.80 Å and 8 Si at 2.80 Å [cuboctahedron]. The shortest U–U distance is 3.97 Å.", "Formation energy: −0.395 eV per atom, from α-U (space group Cmcm) and Si (space group Fd-3m).", "Magnetism: no moments. No lower state came from starting with parallel or opposed spins.", "Band gap (LDA): none, so it is a metal. The density of states at the Fermi level, averaged over about 0.1 eV, is 0.76 per eV per atom. Spin–orbit coupling, which is left out, splits the 5f bands of uranium, and DFT can miss strong correlation in them, so the real states at the Fermi level may be quite different."]}, "run_times": {"this_calculation": ["LDA single point, 9 runs: from 1 s (4 atoms, 500 k-points, light settings) to 12 s (8 atoms, 432 k-points, spin-polarised, light settings) on 4 vCPUs (Intel Xeon), summing to 41 s.", "LDA relaxation, 2 runs (4 atoms): 7 s (686 k-points, 5 steps) and 15 s (3,456 k-points, 4 steps) on 4 vCPUs (Intel Xeon).", "LDA single point with band energies (4 atoms, 686 k-points, bands at 140 k-points): 4 s on 4 vCPUs (Intel Xeon).", "Together these used 4.5 vCPU-minutes."]}}